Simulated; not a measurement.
{"formula": "TlMnTiCl6", "space_group": "Cc", "property": "a calculation that gave no result", "of": {"calculation": "magnetocrystalline anisotropy", "settings": {"functional": "r2SCAN", "self-consistent": false}}, "method": {"name": "magnetocrystalline anisotropy, for the crystal as relaxed in r²SCAN+U+rVV10 (U = 1.7 eV on Mn and 1.4 eV on Ti)", "program": "dft"}, "notes": ["The remaining notes are on the crystal's structure and ground state.", "The crystal's structure is within 0.1 Å of space group P-31c.", "In our tests on five chlorides and bromides, the gap in r²SCAN with a U was up to 1.5 eV too narrow.", "r²SCAN+U+rVV10 can choose the wrong magnetic order, or give one to a crystal that really has none.", "With a U, an order of the d orbitals can distort a crystal far more than it really does."], "caution": "The crystal's structure or ground state is in some doubt; see the notes after the results.", "structure": {"cell": {"a": 6.493, "b": 11.254, "c": 13.61, "beta": 90.1}, "sites": [["Tl", "4a", 0, 0.0005, 0], ["Mn", "4a", 0.0064, 0.3351, 0.75], ["Ti", "4a", 0.002, 0.3328, 0.25], ["Cl", "4a", 0.1247, 0.495, 0.144], ["Cl", "4a", 0.1813, 0.189, 0.1474], ["Cl", "4a", 0.1976, 0.1841, 0.6465], ["Cl", "4a", 0.3086, 0.3148, 0.3529], ["Cl", "4a", 0.3209, 0.3095, 0.856], ["Cl", "4a", 0.3756, 0.0068, 0.853]], "relaxed_in": "r²SCAN+U+rVV10 (U = 1.7 eV on Mn and 1.4 eV on Ti)", "starting_structure": "a calculated one from the Alexandria database"}, "ground_state": {"method": "r²SCAN+U+rVV10", "program": "dft", "energy_above_hull_meV_per_atom": 24, "magnetic_order": "ferromagnetic", "kind_of_order_is_decided_in_this_method": false}, "notes_on_the_results": {"notes": ["The anisotropy is not settled, since the spins' response to spin–orbit coupling comes out unstable. An unstable response may be the method's fault, or the calculated collinear order may be no minimum.", "The remaining notes are on the crystal's structure and ground state.", "The crystal's relaxation began in space group P-31c with 18 atoms in the primitive cell, and didn't keep that symmetry.", "The magnetic order is undecided, since the lowest states are too close to rank with confidence.", "The gap depends on the order: in r²SCAN+U+rVV10 and on the same k-points, another state, with opposed spins and no net moment, has a gap that is 0.07 eV wider."]}, "run_times": {"this_calculation": ["r²SCAN single point with force-theorem magnetic anisotropy, stopped by an error, 3 runs (18 atoms, 24 k-points, spin-polarised): 57 s to 3.0 min each on 16 vCPUs, summing to 6.3 min."]}}